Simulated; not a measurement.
{"formula": "NaMnAm3Ti3O12", "space_group": "P1", "property": "orbital make-up of the electronic states", "method": {"name": "r²SCAN+U (U = 1.7 eV on Mn and 1.4 eV on Ti), with Löwdin's projections of the states", "program": "our DFT code", "known_error": "In our tests on eleven compounds of Cr to Ni, VASP's U, which acts on other orbitals than our DFT code's, gave the d states 1 to 9 points more of the valence edge, in one made the lowest empty state another band's, and moved the d states' centre up by up to 0.4 eV and the anion's p down by up to 0.6 in the five where those were compared, while another choice of orbitals often changes a share by 10 to 60% of itself."}, "notes": ["Our DFT code projects the states on free atoms' orbitals, made orthogonal by Löwdin's method, and our own script averages over energy, so counts and shares are approximate.", "A shell's centre is the mean energy of the middle 80% of its filled states, over all its element's atoms, and its marks are the means around their 10% and 90% points. Its count includes its share of the bonds, so a formally empty shell has one too.", "What a shell has below the lowest energy that is counted, as in the 2s bands of N, O and F, is left out, so its count can be short.", "Energies are from the valence-band top, and states are counted down to −12 eV. A shell may have gaps between its marks, so its centre is a mean and needn't be a level. Weight in a distant band can pull a mark far out, and the centre too.", "The U lowers the filled states of the shell that it acts on and raises the empty ones, so these figures depend on its size.", "In reality the 5f states of Am are much changed by spin–orbit coupling and by correlation, which are left out, so their figures are only a rough guide.", "The shares of the highest filled and the lowest empty state are means over any states that are degenerate with them. Those within 0.3 eV can differ, since a flatter band nearby can outweigh that state.", "The rest of the states lies in shells that aren't named, such as most elements' outer s, or in no orbital, as between the atoms. Most metals' empty p shells aren't projected on, so their neighbours' counts and shares take in part of that weight.", "The d shell of Am is wide enough to take in part of the neighbours' states, so its weight in the filled states can be too high.", "The remaining notes are on the crystal's structure and ground state.", "One compound that might be among its lowest competing phases, Na₅Mn₆Am₁₁Ti₁₀O₄₈ (structure by analogy, space group P1, with 80 atoms in its primitive cell), went uncalculated, so the energy above the hull may be too low.", "Nearly all the compounds of Am from which the hull is built are copies of like elements' compounds, so a missing competing phase is likelier than usual.", "A partly filled 5f shell has several states in r²SCAN, and a calculation can end in one that is up to 0.1 eV per atom above the lowest, with another gap and another ranking of the magnetic orders. In our tests against measurement, r²SCAN bound trivalent americium too weakly, by about 0.8 eV for each Am atom, and tetravalent by 0.4. So it can make americium divalent where it really isn't.", "The ground state's moments on americium are the spins alone, without the orbital moments that spin–orbit coupling brings. In trivalent americium, the usual kind, the orbital moment cancels the spin, so americium may really have no moment.", "r²SCAN puts the filled 5f levels of americium too high and the empty ones too low, so the real gap may be much wider than r²SCAN's, as it was by 1.5 to 2 eV in our tests of three dioxides.", "r²SCAN+U can choose the wrong magnetic order, or give one to a crystal that really has none."], "caution": "The crystal's structure or ground state is in some doubt; see the notes after the results.", "values": {"filled_shells": {"Mn 3d": {"electrons_per_atom": 5.1, "centre_eV": -2.75, "lower_mark_eV": -5.5, "upper_mark_eV": -0.3}, "Am 6d": {"electrons_per_atom": 1.1, "centre_eV": -4.87, "lower_mark_eV": -6.2, "upper_mark_eV": -2.8}, "Am 5f": {"electrons_per_atom": 6.2, "centre_eV": -0.96, "lower_mark_eV": -2.7, "upper_mark_eV": -0.4}, "Ti 3d": {"electrons_per_atom": 1.9, "centre_eV": -5.09, "lower_mark_eV": -6.2, "upper_mark_eV": -2.7}, "O 2p": {"electrons_per_atom": 4.9, "centre_eV": -4.23, "lower_mark_eV": -6.0, "upper_mark_eV": -2.5}}, "shares_within_0.3_eV_of_the_valence_band_top_percent": {"Mn 3d": 34, "Am 5f": 31, "O 2p": 28, "Ti 3d": 4, "Am 6d": 1, "the rest": 3}, "shares_within_0.3_eV_of_the_conduction_band_bottom_percent": {"Am 5f": 83, "O 2p": 10, "Ti 3d": 3, "Am 6d": 1, "Mn 3d": 1, "the rest": 2}, "shares_of_the_highest_filled_state_percent": {"Mn 3d": 48, "O 2p": 36, "Am 5f": 8, "Ti 3d": 2, "Am 6d": 1, "the rest": 4}, "shares_of_the_lowest_empty_state_percent": {"Am 5f": 83, "O 2p": 10, "Ti 3d": 3, "Mn 3d": 2, "Am 6d": 1, "the rest": 2}}, "structure": {"cell": {"a": 5.431, "b": 5.574, "c": 7.819, "alpha": 89.86, "beta": 90.22, "gamma": 90.11}, "sites": [["Na", "1a", 0.009, 0.0072, 0.0062], ["Mn", "1a", 0.5071, 0.9845, 0.2437], ["Am", "1a", 0.007, 0.9356, 0.4932], ["Am", "1a", 0.4945, 0.4334, 0.4948], ["Am", "1a", 0.5101, 0.5323, 0.0051], ["Ti", "1a", 0.0075, 0.4691, 0.7506], ["Ti", "1a", 0.003, 0.4775, 0.2402], ["Ti", "1a", 0.5178, 0.9787, 0.7583], ["O", "1a", 0.0788, 0.4517, 0.9961], ["O", "1a", 0.1914, 0.1957, 0.3058], ["O", "1a", 0.2053, 0.1934, 0.7006], ["O", "1a", 0.2974, 0.6826, 0.713], ["O", "1a", 0.3071, 0.6603, 0.285], ["O", "1a", 0.4322, 0.959, 0.9851], ["O", "1a", 0.5861, 0.0033, 0.512], ["O", "1a", 0.6941, 0.2939, 0.7804], ["O", "1a", 0.6946, 0.3123, 0.2193], ["O", "1a", 0.7972, 0.775, 0.7851], ["O", "1a", 0.8296, 0.7732, 0.2214], ["O", "1a", 0.9295, 0.5026, 0.5059]], "relaxed_in": "r²SCAN+U (U = 1.7 eV on Mn and 1.4 eV on Ti)", "starting_structure": "a guess, made by putting other elements into another crystal's structure, with its cell estimated from like compounds, by learned potentials and a fit to DFT's volumes"}, "ground_state": {"method": "r²SCAN+U", "program": "our DFT code", "energy_above_hull_meV_per_atom": 26, "magnetic_order": "antiferromagnetic"}, "notes_on_the_results": {"notes": ["The remaining notes are on the crystal's structure and ground state.", "The electrons with a U may settle in several states, and this is the lowest that a search found in this cell.", "The ground state's band edges weren't searched for again with spin–orbit coupling, so its gap with that may be too wide."]}, "run_times": {"this_property": ["Our DFT code, r²SCAN+U single point with density of states (40 atoms, 72 k-points, 350-point k-mesh for the density of states, spin-polarised): 16 min on 16 vCPUs (Intel Xeon)."]}}